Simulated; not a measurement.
{"formula": "K3NaVBr6", "space_group": "R-3m", "property": "relaxed structure and formation energy", "method": {"name": "r²SCAN+U+rVV10 (U = 1 eV on V)", "program": "dft", "known_error": "On oxides and halides with a U in our tests, it missed measured formation enthalpies by 0.03 eV per atom and volumes by 2% on average. Its competing phases and elements may have used any of our builds. Put on one zero, their energies agreed within 0.13 meV per atom in nine of ten, but about one magnetic run in fifty ended in another state."}, "notes": ["A learned potential took the relaxation's first steps, and DFT finished it. No distortion of lower symmetry was looked for, except any that an order of spins or orbitals brings, so the crystal may be unstable against one.", "The hull is built from a list of measured and predicted phases of these elements, in the same method. Most of those were relaxed by a learned potential and then loosely by DFT, which in a few left the potential's cell as it was.", "The energies of the metals with a U, and of O₂, F₂ and Cl₂, each have a shift that is fitted to measured formation enthalpies.", "The formation energy is relative to bcc K, bcc Na, V's fitted energy and solid Br₂.", "Our list of phases has no other structure of this formula, so none was compared.", "Its gap is called direct or indirect in the zone of the magnetic cell, which is twice as large as the crystal's primitive cell and folds its bands.", "In our tests on five chlorides and bromides, the gap in r²SCAN with a U was up to 1.5 eV too narrow.", "r²SCAN+U+rVV10 can choose the wrong magnetic order, or give one to a crystal that really has none."], "values": {"formation_energy_eV_per_atom": -1.689, "energy_above_hull_meV_per_atom": 53, "band_gap_eV": 3.11, "gap_is_direct": false, "least_direct_gap_eV": 3.15, "density_g_per_cm3": 3.1, "volume_Å3_per_atom": 32.69, "magnetic_order": "antiferromagnetic", "kind_of_order_is_decided_in_this_method": true, "net_moment_μB_per_formula_unit": 0.0, "dimensions_of_bonding": 3, "is_polar": false, "nearest_neighbours_Å": {"V–Br": 2.67, "Na–Br": 2.93, "K–Br": 3.22}, "neighbours": {"K": "6 Br (2 at 3.22 and 4 at 3.34 Å)", "Na": "6 Br at 2.93 Å [NaBr₆ octahedron, angles 79 to 101°]", "V": "6 Br at 2.67 Å [VBr₆ octahedron]", "Br": "1 V at 2.67 Å, 1 Na at 2.93 Å and 3 K (1 at 3.22 and 2 at 3.34 Å)"}, "shortest_distances_of_other_pairs_Å": {"Na–V": 3.56, "K–V": 4.0}, "lowest_mixture_of_other_formulas": [{"formula": "K4VBr6", "space_group": "R-3c", "share_of_atoms": 0.667, "formation_energy_eV_per_atom": -1.775, "structure_is_by_analogy": true}, {"formula": "NaBr", "space_group": "Fm-3m", "share_of_atoms": 0.182, "formation_energy_eV_per_atom": -1.8, "structure_is_from": "the Materials Project"}, {"formula": "KVBr3", "space_group": "Pnma", "share_of_atoms": 0.151, "formation_energy_eV_per_atom": -1.528, "structure_is_by_analogy": true}], "energy_above_that_mixture_meV_per_atom": 53}, "structure": {"cell": {"a": 13.228, "c": 7.118}, "sites": [["K", "9d", 0.5, 0, 0.5], ["Na", "3b", 0, 0, 0.5], ["V", "3a", 0, 0, 0], ["Br", "18h", 0.0942, 0.9058, 0.2215]], "relaxed_in": "r²SCAN+U+rVV10 (U = 1 eV on V)", "before_relaxation": {"source": "a calculated one, made by putting other elements into a structure from the Materials Project or the Crystallography Open Database and relaxing it with the learned potential PET-OMat", "space_group": "R-3m", "cell": {"a": 13.536, "c": 7.304}, "sites": [["K", "9d", 0.5, 0, 0.5], ["Na", "3b", 0, 0, 0.5], ["V", "3a", 0, 0, 0], ["Br", "18h", 0.0924, 0.9076, 0.2163]]}}, "notes_on_the_results": {"notes": ["Through its 6 Br, Na shares faces with 2 V. Through its 6 Br, V shares faces with 2 Na. That count leaves out K.", "The spins lie 7.1 Å or more apart and hardly couple, so they would be paramagnetic at all but the lowest temperatures.", "Occupations of the d shells' natural orbitals, out of 1 for each spin, with U = 1 eV on V: V, majority 0.99 × 3, 0.17 × 2 and minority 0.13 × 2, 0.03 × 3."]}, "run_times": {"relaxation_and_ground_state": ["r²SCAN+U+rVV10 single point, 5 runs (spin-polarised): from 12 s (11 atoms, 3×3×3 k-mesh, light settings) to 23 s (22 atoms, 16 k-points, light settings) on 4 vCPUs (Intel Xeon), summing to 82 s.", "r²SCAN+U+rVV10 single point, 5 runs (spin-polarised): from 7 s (22 atoms, 16 k-points, light settings) to 46 s (22 atoms, 80 k-points) on 16 vCPUs (Intel Xeon), summing to 84 s.", "r²SCAN+U+rVV10 relaxation (11 atoms, 28 k-points, spin-polarised, 5 steps): 16 s on 16 vCPUs (Intel Xeon).", "r²SCAN+U+rVV10 single point (11 atoms, 3×3×3 k-mesh, light settings): 35 s on 4 vCPUs (Intel Xeon).", "r²SCAN+U+rVV10 single point with band energies, 2 runs (22 atoms, 80 k-points, spin-polarised): 30 s (bands at 10 k-points) and 52 s (bands at 52 k-points) on 16 vCPUs (Intel Xeon).", "Together these used 56 vCPU-minutes."]}}